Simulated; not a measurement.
{"formula": "YNiRh2Ga4", "space_group": "R-3m", "property": "plasma frequency and Fermi velocity", "method": {"name": "r²SCAN", "program": "The DFT code and BoltzTraP2 26.3.1", "known_error": "In our tests on 28 metals, its plasma frequencies missed the measured ones by 13% in the median and were mostly too high, most of all in the magnets Fe and FeSn, at 1.7 and 2.6 times the measured."}, "notes": ["BoltzTraP2 interpolated the bands from 198 irreducible k-points. The sums over the Fermi surface are at 300 K, without spin–orbit coupling. The plasma frequency is Drude's, unscreened. All electrons are taken to have one mean free path λ, which isn't calculated. Correlations that make electrons heavier are left out."], "values": {"plasma_frequency_eV": 4.59, "rms_fermi_velocity_1e5_m_per_s": 5.12, "resistivity_times_mean_free_path_1e-16_ohm_m2": 14.2, "lowest_plasma_frequency_eV": 2.74, "highest_plasma_frequency_eV": 5.27, "resistivity_times_mean_free_path_along_best_axis_1e-16_ohm_m2": 11.4, "resistivity_times_mean_free_path_along_worst_axis_1e-16_ohm_m2": 27.8}, "structure": {"cell": {"a": 4.157, "c": 25.593}, "sites": [["Y", "3a", 0, 0, 0], ["Ni", "3b", 0, 0, 0.5], ["Rh", "6c", 0, 0, 0.2317], ["Ga", "6c", 0, 0, 0.1325], ["Ga", "6c", 0, 0, 0.4017]], "relaxed_in": "r²SCAN", "starting_structure": "a calculated one from the Alexandria database"}, "ground_state": {"method": "r²SCAN", "program": "dft", "energy_above_hull_meV_per_atom": 82, "magnetic_order": "none"}, "notes_on_the_results": {"notes": ["The plasma frequency is 5.27 eV in the ab plane and 2.74 along c, with a root mean square of 4.59. On their own k-mesh, these sums have 0.49 states per eV and atom at the Fermi level.", "The resistivity times λ is 11.4 × 10⁻¹⁶ Ω m² in the ab plane and 27.8 along c, with a harmonic mean of 14.2."]}, "run_times": {"this_property": ["r²SCAN single point with band energies (8 atoms, 432 k-points, bands at 80 k-points): 11 s on 4 vCPUs (AMD EPYC).", "r²SCAN single point with band energies, 2 runs (8 atoms, 432 k-points): 8 s (bands at 198 k-points) and 11 s (bands at 320 k-points) on 16 vCPUs (AMD EPYC).", "BoltzTraP2, band interpolation and Boltzmann transport, 2 runs (8 atoms, 5 bands): 7 s (80 irreducible k-points) and 9 s (198 irreducible k-points) on 4 vCPUs (Intel Xeon).", "Together these used 6.9 vCPU-minutes."]}}